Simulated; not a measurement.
{"formula": "RbTlAgCl6", "space_group": "C2", "property": "relaxed structure and formation energy", "method": {"name": "r²SCAN+rVV10", "program": "dft"}, "notes": ["A learned potential took the relaxation's first steps, and DFT finished it. No distortion of lower symmetry was looked for, except any that an order of spins or orbitals brings, so the crystal may be unstable against one.", "The values with spin–orbit coupling rest on a further run, with no atom moved and the spins started along c. All the others leave it out.", "The hull is built from a list of measured and predicted phases of these elements, in the same method. Most of those were relaxed by a learned potential and then loosely by DFT, which in a few left the potential's cell as it was.", "In our tests the cohesive energies of 22 transition metals missed by 0.4 eV per atom on average, and a compound carries its elements' errors in proportion.", "Without spin–orbit coupling, which lowers free atoms of Tl, Pb, Bi and Po, the cohesive energy is too high.", "A label such as Cl1 counts that element's sites, in the structure's order.", "The formation energy is relative to bcc Rb, hcp Tl, fcc Ag and Cl₂ molecules.", "Our list of phases has no other structure of this formula, so none was compared.", "Its gap is called direct or indirect in the zone of the magnetic cell, which is twice as large as the crystal's primitive cell and folds its bands.", "Without a U, the gap in r²SCAN+rVV10 of a compound with moments on an open d shell can be several times too narrow.", "r²SCAN+rVV10 can choose the wrong magnetic order, or give one to a crystal that really has none."], "caution": "Some of these results are doubtful; see the notes after them.", "values": {"formation_energy_eV_per_atom": -1.122, "energy_above_hull_meV_per_atom": 54, "cohesive_energy_eV_per_atom": 2.7, "band_gap_eV": 0.68, "gap_is_direct": false, "least_direct_gap_eV": 0.75, "density_g_per_cm3": 3.66, "volume_Å3_per_atom": 30.74, "magnetic_order": "antiferromagnetic", "kind_of_order_is_decided_in_this_method": false, "net_moment_μB_per_formula_unit": 0.0, "formation_energy_with_spin_orbit_eV_per_atom": -1.112, "band_gap_with_spin_orbit_eV": 0.67, "dimensions_of_bonding": 3, "is_polar": true, "nearest_neighbours_Å": {"Ag–Cl": 2.46, "Tl–Cl": 2.51, "Rb–Cl": 3.22}, "neighbours": {"Rb": "6 Cl (4 at 3.22 and 2 at 3.27 Å) [RbCl₆ octahedron, angles 78 to 112°]", "Tl": "6 Cl (2 at 2.51, 2 at 2.66 and 2 at 2.68 Å) [TlCl₆ octahedron, angles 78 to 109°]", "Ag": "6 Cl (2 at 2.46, 2 at 2.47 and 2 at 2.96 Å) [AgCl₆ octahedron, uneven bonds, angles 81 to 99°]", "Cl1": "1 Ag at 2.46 Å, 1 Tl at 2.66 Å (Ag–Cl–Tl 98°) and 1 Rb at 3.22 Å", "Cl2": "1 Tl at 2.51 Å, 1 Ag at 2.96 Å and 1 Rb at 3.27 Å", "Cl3": "1 Ag at 2.47 Å, 1 Tl at 2.68 Å (Ag–Cl–Tl 99°) and 1 Rb at 3.22 Å"}, "shortest_distances_of_other_pairs_Å": {"Tl–Ag": 3.86}, "lowest_mixture_of_other_formulas": [{"formula": "RbAgCl3", "space_group": "Pm-3m", "share_of_atoms": 0.556, "formation_energy_eV_per_atom": -1.366, "structure_is_from": "the Materials Project"}, {"formula": "TlCl3", "space_group": "C2/m", "share_of_atoms": 0.444, "formation_energy_eV_per_atom": -0.939, "structure_is_from": "the Materials Project"}], "energy_above_that_mixture_meV_per_atom": 54}, "structure": {"cell": {"a": 7.091, "b": 11.096, "c": 7.06, "beta": 95.12}, "sites": [["Rb", "2a", 0, 0, 0], ["Tl", "2b", 0, 0.3389, 0.5], ["Ag", "2b", 0, 0.6866, 0.5], ["Cl", "4c", 0.1228, 0.5247, 0.7138], ["Cl", "4c", 0.1805, 0.2069, 0.7409], ["Cl", "4c", 0.1889, 0.8388, 0.6889]], "relaxed_in": "r²SCAN+rVV10", "before_relaxation": {"source": "a calculated one from the Alexandria database", "space_group": "C2", "cell": {"a": 7.298, "b": 11.376, "c": 7.262, "beta": 95.08}, "sites": [["Rb", "2a", 0, 0, 0], ["Tl", "2b", 0, 0.3378, 0.5], ["Ag", "2b", 0, 0.6838, 0.5], ["Cl", "4c", 0.1186, 0.5225, 0.7097], ["Cl", "4c", 0.1734, 0.2082, 0.7382], ["Cl", "4c", 0.1875, 0.8339, 0.6838]]}}, "notes_on_the_results": {"notes": ["The lowest orders that were compared lie within 1 meV per magnetic atom of each other, so in this method the crystal would order only below about 10 K, if at all, unless other pairs of spins couple more strongly.", "Through its 6 Cl, Tl shares edges with 3 Ag. Through its 6 Cl, Ag shares edges with 3 Tl. That count leaves out Rb.", "The magnetic order is undecided, since the lowest states are too close to rank with confidence.", "The gap depends on the order: in r²SCAN+rVV10 and on the same k-points, another state, with a net moment of 1.0 μB per formula unit, has a gap that is 0.09 eV narrower."], "on_the_method": {"known_error": "On compounds with a large volume per atom in our tests, it missed measured formation enthalpies by 0.06 eV per atom and volumes by 1.7% on average. Its competing phases and elements may have used any of our builds. Put on one zero, their energies agreed within 0.13 meV per atom in nine of ten, but about one magnetic run in fifty ended in another state."}}, "run_times": {"relaxation_and_ground_state": ["The learned potential PET-MAD, first guess at the structure, which DFT may not use (9 atoms): 10 s on 4 vCPUs (AMD EPYC).", "r²SCAN+rVV10 single point, 6 runs (9 atoms): from 17 s (32 k-points, spin-polarised) to 38 s (4×4×4 k-mesh, spin-polarised, light settings) on 4 vCPUs (Intel Xeon), summing to 2.7 min.", "r²SCAN+rVV10 single point, 9 runs (spin-polarised): from 9 s (18 atoms, 24 k-points, light settings) to 1.9 min (18 atoms, 72 k-points) on 16 vCPUs (Intel Xeon), summing to 4.1 min.", "r²SCAN+rVV10 relaxation (9 atoms, 64 k-points, spin-polarised, 7 steps): 43 s on 16 vCPUs (Intel Xeon).", "r²SCAN+rVV10 single point with band energies, 3 runs (18 atoms, spin-polarised): from 27 s (24 k-points, bands at 14 k-points) to 2.1 min (72 k-points, bands at 156 k-points) on 16 vCPUs (Intel Xeon), summing to 3.9 min.", "r²SCAN+rVV10+SOC single point with band energies (18 atoms, 24 k-points, bands at 14 k-points): 2.1 min on 16 vCPUs (Intel Xeon).", "Together these used 3.1 vCPU-hours."]}}